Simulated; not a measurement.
{"formula": "Ta4InC3", "space_group": "P6_3/mmc", "property": "electric field gradients and quadrupole couplings", "method": {"name": "r²SCAN", "program": "dft", "known_error": "In our tests on 74 crystals, 83 quadrupole couplings of various elements lay typically 10% from the measured ones, and within 25% four times in five, though small ones can be far off."}, "notes": ["The gradients are for atoms at rest. Vzz is the tensor's principal value of largest size. A coupling is the size of eQVzz/h, for the isotope's tabulated quadrupole moment Q (Stone, IAEA, INDC(NDS)-0833, 2021). A site's number counts its element's sites in the structure's order.", "Spin–orbit coupling is left out, which can move the gradients at and beside Ta and In. In our tests it moved some heavy elements' by next to nothing, and Bi's in Bi₂Se₃ by over half."], "values": {"sites": {"Ta1": {"Vzz_1e21_V_per_m2": 11.9, "asymmetry": 0.0, "isotope": "181Ta", "quadrupole_coupling_size_MHz": 913, "highest_NQR_line_MHz": 196}, "Ta2": {"Vzz_1e21_V_per_m2": -2.21, "asymmetry": 0.0, "isotope": "181Ta", "quadrupole_coupling_size_MHz": 170, "highest_NQR_line_MHz": 36.3}, "In": {"Vzz_1e21_V_per_m2": -20.8, "asymmetry": 0.0, "Vzz_axis": "along c", "isotope": "115In", "quadrupole_coupling_size_MHz": 388, "highest_NQR_line_MHz": 64.6}, "C1": {"Vzz_1e21_V_per_m2": -0.33, "asymmetry": 0.0}, "C2": {"Vzz_1e21_V_per_m2": 0.2, "asymmetry": 0.0}}}, "structure": {"cell": {"a": 3.146, "c": 24.853}, "sites": [["Ta", "4e", 0, 0, 0.152], ["Ta", "4f", "1/3", "2/3", 0.0536], ["In", "2c", "1/3", "2/3", 0.25], ["C", "2a", 0, 0, 0], ["C", "4f", "1/3", "2/3", 0.6047]], "relaxed_in": "r²SCAN", "starting_structure": "a calculated one from the Open Quantum Materials Database"}, "ground_state": {"method": "r²SCAN", "program": "dft", "energy_above_hull_meV_per_atom": 12, "magnetic_order": "none"}, "notes_on_the_results": {"notes": ["By Löwdin's projections, In's p orbital along the axis of Vzz holds 1.01 electrons, and the two across it 0.65 each on average. These counts move charge from anions to cations, so they compare only between sites with like neighbours, and to about 0.03 electron. In our tests such counts followed large changes of a gradient, but not always those of about 10%.", "At Ta1, Ta2, C1 and C2, a coarser mesh of k-points may change the gradient by up to a quarter, or by 0.04 × 10²¹ V/m² where it is small."]}, "run_times": {"this_property": ["r²SCAN single point with electric field gradients (16 atoms, 1,200 k-points): 5 s on 16 vCPUs (AMD EPYC).", "r²SCAN single point with electric field gradients (16 atoms, 512 k-points): 20 s on 4 vCPUs (AMD EPYC).", "r²SCAN single point (16 atoms, 512 k-points): 31 s on 4 vCPUs (AMD EPYC).", "Together these used 4.7 vCPU-minutes."]}}